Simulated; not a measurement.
{"property": "capture of carriers at a defect's level", "host": "monoclinic HfO₂", "formula": "HfO2", "space_group": "P2_1/c", "defect": "C on a site of O next to Sn on a site of Hf", "symbol": "C_O–Sn_Hf", "level": "(+3/+2)", "lies_on": "site 2 of O's 2 kinds (3 Hf at a mean 2.08 Å in the crystal)", "series": ["Capture at the levels of C_O–Sn_Hf in monoclinic HfO₂", "Capture at the (+3/+2) level of C_O in monoclinic HfO₂, alone and with a neighbouring defect", "Capture at the (+3/+2) level of Sn_Hf in monoclinic HfO₂, alone and with a neighbouring defect"], "method": "Every value is calculated by DFT, and not measured, in our plane-wave PAW DFT code. Each is under its method's name: the screened hybrid HSE06; DD-r²SCAN, which is r²SCAN with a share of 1/ε∞ = 0.22 of unscreened exact exchange; the middle-range hybrid HISS; or plain r²SCAN, whose gap is too narrow. The cell has 144 sites, on r²SCAN's lattice, with one mean-value k-point and smooth cutoffs centred on 510 eV (HSE06 and HISS) and 540 eV (DD-r²SCAN and r²SCAN). Each charge's start came from a search of many sites, shapes and spins in r²SCAN and HSE06, on an earlier build. HSE06 relaxed those starts. To find two states that a downhill path joins, one charge's structure is then given the other charge and relaxed. Each method relaxed both states at those spins, and followed each along the line through the minima, with closed shells kept unpolarised. Lower electronic states were searched for at both minima's structures, and not at the other points. The points take a looser SCF tolerance than the default, which moved a test's energy by under 0.2 meV. Where the carrier leaves its orbital on the defect, the difference of the two curves is extended as a straight line. Levels have Kumagai and Oba's correction (Phys. Rev. B 89, 195205), and count from that method's own band edges. The ions beyond the cell are added, as a second vibration that a point charge displaces, to the relaxation energies, Huang–Rhys factors, light, barriers and cross-sections. Cross-sections follow Alkauskas, Yan and Van de Walle (Phys. Rev. B 90, 075202), on each method's anharmonic curves. All take HSE06's electron–phonon coupling with the bands within 26 meV of the edge, uncorrected for the cell's charge, and a point charge's Sommerfeld factor at HSE06's harmonic mean mass. That analysis is by our own code. There is no spin–orbit coupling, dispersion term, vibrational entropy or narrowing of the gap by vibrations.", "lab_check": {"result": "This kind missed most of the marks that were set before it was compared with measurements. Only its levels passed. The figures are HSE06's, mostly for Si, Ge and GaN, and no gate oxide or silicon nitride was checked.", "levels": "Passed in HSE06 and DD-r²SCAN, and missed in the other two. 55 of 57 were found, and missed by 0.13 eV on average (10% of the gap), and by up to 0.67. DD-r²SCAN's missed by 0.13, HISS's by 0.18 and r²SCAN's by 0.28. Differences within a host missed by 0.14 eV, which is 90% of their mean size, though those over 0.2 eV had the right sign in 93% of pairs. The only three in oxides (Ga₂O₃ and ZnO) were all about 0.4 eV too shallow (34 to 71% of their depth). HSE06's gaps of GaN and AlN are 8% too narrow, and the other hybrids' 5 to 16% too wide. Oxides' gaps may be further off.", "relaxation_energies": "Missed. 20 were too large by 0.17 eV on average (53% of the measured mean), as an offset and not a factor, and the other hybrids' were larger still. In GaN about 0.07 eV of that comes from how the measured ones are defined. Changes within a host were good to 28%, and those over 0.1 eV had the right sign in 96% of pairs. Ten phonon energies were 37% too low, largely as they leave out the ions beyond the cell.", "light": "Missed. All 16 energies were too low, by 0.45 eV on average (17%; DD-r²SCAN's missed by 12% and HISS's by 11%) and by up to 1.3 in ZnO, though changes over 0.2 eV within a host all had the right sign. Ten widths in GaN were within 11% on average, but their order was unreliable.", "cross_sections": "Missed badly. 30 of 44 got a value. The 16 that release under three times their relaxation energy were off by a median factor of 10, and by up to 10⁵. The other 14 were off by a median factor of about 6,000, and by up to 10¹⁰ or more, nearly all too low, as were all 7 at attractive centres.", "barriers": "Missed. The cross-sections' own had a value for only 11, which missed by 0.02 eV on average, or as much as their size. Of the 16 classical barriers on the curves, 8 were under 0.1 eV, and the rest were 0.12 to 2.3 eV. So a high barrier or a small cross-section here doesn't show that the real capture is slow."}, "known_error": "A random sample, of 69 levels of 25 defects, was repeated in HSE06 in a cell about twice as large, at one k-point. In gaps over 2 eV the levels moved by 0.3% of the gap on average, the relaxation energies by 1.5% of their mean and the barriers by 5% of theirs. In narrower gaps those were 1.3%, 7% and 27%, the last mostly in a few cases. Cross-sections typically moved under twofold, but at worst by over 10⁵ (in Ge). By the later, fuller set of those repeats, about one in nine distances between the minima, and one in seven Huang–Rhys factors, moved by 10% or more. Searching 26 crossings in all coordinates changed their barriers by about 20% of their mean, and lowered 5 by over 0.1 eV. In a small cell, VASP's HSE06 repeated 172 sums of the two relaxation energies to 0.3% of their mean in the wider gaps, and to 0.5% in the narrower. In one more it ended in another electronic state, and was 55% higher. A barrier that rests on an extended curve is rough. Searching 61 defects again, with three times the random moves, found a lower state at 7 of their 183 stable charges (4%).", "definitions": "Q is the mass-weighted distance along the straight line from the higher charge's minimum (x = 0) to the lower's (x = 1). A charge's relaxation energy is its energy at the other's structure above its own minimum. Its phonon energy is from the cell's curvature along Q about that minimum, and its Huang–Rhys factor counts the phonons in its relaxation. A barrier on the curves is the least classical energy at which the two states meet, with the carrier at its band's edge. Tunnelling or a crossing off the line can make a real activation energy far lower, and a repulsive centre's field adds to it. Marcus's is (released − λ)²/4λ, for the mean relaxation energy λ, where the two are within twofold. A capture is inverted if it releases more than the final charge's relaxation energy. Light's energies are vertical ones, between the level and that band's edge. They're given where they lie in the gap and both charges keep the carrier on the defect, and don't show that it glows. A width is at half height, for a Gaussian. It takes one vibration along the line for all those in the cell, and so is narrower than they would give wherever soft and stiff ones both take part. A cross-section is for direct capture by many phonons alone, into one final structure, and is the coefficient over √(3kT/m), with the density-of-states mass. It leaves out capture through excited or hydrogen-like states, other vibrations, Auger capture and light, so a real one can be far larger. The carrier is taken to be in its band, though many oxides trap holes by themselves. A host's atom between the sites, with an empty site beside it, has sometimes just swung aside by about 1 Å, with its bonds whole. A small v is a vacancy.", "notes_with_values_in_HSE06_unless_they_name_another_method": ["In this host HSE06 traps a hole with no defect, about 0.11 eV from its band's edge. So a defect binds one only by as much as its level is deeper than that.", "Some of these results are doubtful; see the notes after them."], "band_gap_eV": {"HSE06": 5.72, "DD-r²SCAN": 6.58, "HISS": 6.58, "r²SCAN": 4.59}, "level_above_valence_band_eV": {"HSE06": 2.15, "DD-r²SCAN": 2.6, "HISS": 2.63, "r²SCAN": 1.47}, "distance_between_the_minima_u½Å": {"HSE06": 2.52, "DD-r²SCAN": 2.57, "HISS": 2.58, "r²SCAN": 2.49}, "longest_move_of_an_atom_Å": {"HSE06": 0.27, "DD-r²SCAN": 0.28, "HISS": 0.28, "r²SCAN": 0.26}, "part_of_each_relaxation_energy_from_ions_beyond_the_cell_eV": 0.28, "states": [{"charge": 3, "net_spin_μB": 1, "structure_in_HSE06": "One Sn lies between the sites, with 3 O at 1.99 to 2.45 Å and 1 C at 2.27 Å. One C lies between the sites, with 3 O at 1.33 to 1.37 Å, 1 Sn at 2.27 Å and 1 Hf at 2.67 Å. A 7-fold site of Hf is empty, 1.33 Å from the Sn and 1.18 Å from the C. A 3-fold site of O is empty, 1.16 Å from the Sn and 2.54 Å from the C. The two empty sites are 2.05 Å apart. Those two atoms are 2.27 Å apart.", "relaxation_energy_eV": {"HSE06": 1.19, "DD-r²SCAN": 1.25, "HISS": 1.29, "r²SCAN": 1.11}, "phonon_energy_meV": {"HSE06": 34, "DD-r²SCAN": 35, "HISS": 36, "r²SCAN": 34}, "Huang_Rhys_factor": {"HSE06": 30.0, "DD-r²SCAN": 31.0, "HISS": 32.0, "r²SCAN": 28.0}}, {"charge": 2, "net_spin_μB": 0, "structure_in_HSE06": "One Sn lies between the sites, with 2 O at 2.01 to 2.11 Å and 1 C at 2.08 Å. One C lies between the sites, with 3 O at 1.39 to 1.43 Å, 1 Sn at 2.08 Å and 1 Hf at 2.71 Å. A 7-fold site of Hf is empty, 1.25 Å from the Sn and 1.05 Å from the C. A 3-fold site of O is empty, 1.16 Å from the Sn and 2.48 Å from the C. The two empty sites are 2.05 Å apart. Those two atoms are 2.08 Å apart.", "relaxation_energy_eV": {"HSE06": 1.4, "DD-r²SCAN": 1.49, "HISS": 1.55, "r²SCAN": 1.31}, "phonon_energy_meV": {"HSE06": 40, "DD-r²SCAN": 41, "HISS": 42, "r²SCAN": 39}, "Huang_Rhys_factor": {"HSE06": 31.0, "DD-r²SCAN": 33.0, "HISS": 34.0, "r²SCAN": 30.0}}], "electron_capture": {"reaction": "C_O–Sn_Hf(+3) + e⁻ → C_O–Sn_Hf(+2)", "centre": "attractive", "energy_released_eV": {"HSE06": 3.57, "DD-r²SCAN": 3.98, "HISS": 3.95, "r²SCAN": 3.11}, "Marcus's_barrier_eV": {"HSE06": 1.0, "DD-r²SCAN": 1.24, "HISS": 1.12, "r²SCAN": 0.75}, "emitted_light_eV": {"HSE06": 2.17, "DD-r²SCAN": 2.49, "HISS": 2.4, "r²SCAN": 1.81}, "its_width_at_0_K_eV": {"HSE06": 0.6, "DD-r²SCAN": 0.62, "HISS": 0.64, "r²SCAN": 0.58}, "absorbed_light_that_frees_the_carrier_eV": {"HSE06": 4.77, "DD-r²SCAN": 5.23, "HISS": 5.24, "r²SCAN": 4.22}, "doubts_on_the_cross_section": "An attractive centre often captures much faster through its hydrogen-like states.", "direct_multiphonon_cross_section_at_300_K_cm²": {"HSE06": 3.3e-22, "DD-r²SCAN": 3.2e-24, "HISS": 4.6e-23, "r²SCAN": 3.4e-20}, "its_range_among_the_hybrids_in_decades": 2.0, "in_HSE06": {"coupling_eV_per_u½Å": 0.015, "coupling_taken_at": "C_O–Sn_Hf(+2)", "Sommerfeld_factor_at_300_K": 31.0, "coefficient_at_300_K_cm³_per_s": 3.1e-15, "cross_section_cm²": {"150 K": 1.9e-23, "450 K": 6.4e-21}, "its_activation_energy_near_300_K_eV": 0.17}}, "hole_capture": {"reaction": "C_O–Sn_Hf(+2) + h⁺ → C_O–Sn_Hf(+3)", "centre": "repulsive", "energy_released_eV": {"HSE06": 2.15, "DD-r²SCAN": 2.6, "HISS": 2.63, "r²SCAN": 1.47}, "barrier_on_the_curves_eV": {"r²SCAN": 0.04}, "Marcus's_barrier_eV": {"HSE06": 0.14, "DD-r²SCAN": 0.28, "HISS": 0.26, "r²SCAN": 0.01}, "emitted_light_eV": {"HSE06": 0.95, "DD-r²SCAN": 1.35, "HISS": 1.34, "r²SCAN": 0.37}, "its_width_at_0_K_eV": {"HSE06": 0.53, "DD-r²SCAN": 0.54, "HISS": 0.55}, "absorbed_light_that_frees_the_carrier_eV": {"HSE06": 3.55, "DD-r²SCAN": 4.09, "HISS": 4.18, "r²SCAN": 2.78}, "doubts_on_the_cross_section": "With the coupling at C_O–Sn_Hf(+2) instead, HSE06 gives 3e-23 cm². A point charge overstates the repulsion of so heavy or weakly screened a carrier.", "direct_multiphonon_cross_section_at_300_K_cm²": {"HSE06": 2.9e-24, "DD-r²SCAN": "under 1e-24", "HISS": "under 1e-24", "r²SCAN": 3.5e-22}, "in_HSE06": {"coupling_eV_per_u½Å": 0.0023, "coupling_taken_at": "C_O–Sn_Hf(+3)", "Sommerfeld_factor_at_300_K": 6.9e-06, "coefficient_at_300_K_cm³_per_s": 1.9e-17, "cross_section_cm²": {"150 K": "under 1e-24", "450 K": 3.9e-23}, "its_activation_energy_near_300_K_eV": 0.17}}, "agreement_between_methods": {"the_level_lies": {"in the gap's lower half": "HSE06, DD-r²SCAN, HISS and r²SCAN"}, "the_lower_barrier_on_the_curves_is": {"the hole's": "HSE06, DD-r²SCAN, HISS and r²SCAN"}, "the_electron's_capture_is": {"inverted": "HSE06, DD-r²SCAN, HISS and r²SCAN"}, "the_hole's_capture_is": {"inverted": "HSE06, DD-r²SCAN, HISS and r²SCAN"}, "range_of_λ_among_the_hybrids_as_percent_of_its_mean": 9}, "atoms_in_HSE06": {"orbital_that_takes_the_carrier": "By Löwdin's projections at x = 0.5 and one k-point, which can make like atoms differ, it has 23% on Sn1 (mostly p), 23% on C1 (mostly p), 10% on O1 (mostly p), 8% on O3 (mostly p) and 5% on O2 (mostly p), and 1% on the half of the atoms that is furthest from the defect.", "bonds_and_near_distances_that_change_most_Å_from_+3_to_+2": ["O7–Sn1 2.445 → 2.783", "Sn1–C1 2.274 → 2.081", "Hf3–O3 2.286 → 2.212", "Hf5–O7 2.128 → 2.059", "Hf4–O7 2.234 → 2.169", "O3–C1 1.366 → 1.426"], "columns": "atom | place at x = 0, in Å from the defect's middle | move to x = 1, in Å | moments at x = 0 and 1, in μB | Bader charges likewise", "nearest_atoms": ["Sn1 | -0.06 -0.87 -0.19 | 0.00 0.09 0.01 | 0.18 0.00 | 1.39 1.25", "O1 | 0.30 1.95 -0.64 | -0.03 0.09 0.01 | 0.12 0.00 | -1.29 -1.30", "O2 | 0.27 1.25 1.54 | -0.01 -0.02 -0.01 | 0.07 0.00 | -1.29 -1.27", "O3 | -1.68 1.57 0.59 | -0.05 0.02 0.04 | 0.10 0.00 | -1.27 -1.28", "O4 | -1.34 -1.23 -1.67 | 0.02 -0.04 0.00 | 0.00 0.00 | -1.37 -1.38", "O5 | -1.71 -1.32 1.00 | -0.01 0.00 0.01 | 0.00 0.00 | -1.39 -1.39", "Hf1 | 2.42 -2.43 -0.73 | -0.06 0.01 0.02 | 0.05 0.00 | 2.70 2.69", "Hf2 | 1.93 -0.08 2.07 | -0.02 0.01 0.00 | 0.03 0.00 | 2.71 2.70", "O6 | 3.21 -1.25 0.93 | 0.00 0.00 0.02 | 0.01 0.00 | -1.42 -1.42", "O7 | 0.47 -3.18 -0.81 | 0.08 -0.21 -0.15 | 0.05 0.00 | -1.38 -1.37", "O8 | -1.89 1.49 -2.02 | -0.01 -0.01 0.01 | 0.00 0.00 | -1.35 -1.36", "O9 | 1.44 -1.54 -2.40 | 0.01 -0.02 -0.04 | 0.01 0.00 | -1.38 -1.38", "Hf3 | -1.11 2.65 2.52 | 0.02 -0.02 -0.05 | 0.01 0.00 | 2.77 2.78", "Hf4 | -0.24 -2.72 -2.88 | 0.01 -0.03 0.00 | 0.00 0.00 | 2.77 2.77", "Hf5 | -0.67 -4.87 -0.19 | 0.01 -0.01 -0.02 | 0.00 0.00 | 2.79 2.78"]}, "curves_in_HSE06": {"columns": "x | Q in u½Å | the cell's energy in eV above its own minimum, of C_O–Sn_Hf(+3) | of C_O–Sn_Hf(+2). Brackets mark a point that the curve leaves out, as one charge's electrons are changing their state there or before it, and a dash one that wasn't obtained.", "points": ["-1.67 | -4.22 | 2.643 | (6.015)", "-1.24 | -3.14 | 1.411 | 4.604", "-0.81 | -2.06 | 0.601 | 3.267", "-0.39 | -0.99 | 0.139 | 2.058", "0.00 | 0.00 | 0.000 | 1.117", "0.25 | 0.63 | 0.057 | 0.646", "0.50 | 1.26 | 0.227 | 0.294", "0.75 | 1.89 | 0.512 | 0.075", "1.00 | 2.52 | 0.909 | 0.000", "1.34 | 3.39 | 1.637 | 0.148", "1.69 | 4.26 | 2.577 | 0.609", "2.03 | 5.13 | (3.738) | 1.409", "2.39 | 6.02 | (5.060) | 2.611"]}, "host_crystal": {"primitive_cell_Å": ["5.1136 0.0000 -0.0068", "0.0000 5.1816 0.0000", "-0.8647 0.0000 5.2237"], "supercell_matrix": [[-1, 2, -1], [1, 2, 1], [2, -1, -1]], "nearest_image_Å": 12.4, "means_over_directions_in_r²SCAN": {"optical_permittivity": 4.55, "static_permittivity": 17.6, "mean_longitudinal_optical_phonon_meV": 83}, "masses_of_one_band_and_valley_in_HSE06": {"electron": {"density_of_states": 1.6, "harmonic_mean": 1.3}, "hole": {"density_of_states": 3.1, "harmonic_mean": 2.7}}}, "notes_on_the_results": {"notes_with_values_in_HSE06_unless_they_name_another_method": ["In C_O–Sn_Hf(+3), Sn has left its site.", "In C_O–Sn_Hf(+3), C has left its site.", "C_O–Sn_Hf(+3) is never the lowest charge (a negative U), by at least 0.33 eV: +4 and +2 are equal at 2.48 eV from the valence band's edge.", "In C_O–Sn_Hf(+2), Sn has left its site.", "In C_O–Sn_Hf(+2), C has left its site."]}, "run_times": ["HSE06 relaxation and search for lower electronic states in our DFT code, 3 runs (144 atoms): 29 to 39 s each on one H100.", "HSE06 in our DFT code: both charges' relaxations, the points of both curves, and the searches for lower electronic states (144 atoms): 281 s on one H100.", "HSE06 relaxation of the perfect supercell, and band edges in the primitive cell, in our DFT code (144 atoms): 19 s on one H200.", "HSE06 electron–phonon couplings with the band edges in our DFT code (144 atoms): 167 s on one H100.", "DD-r²SCAN in our DFT code: both charges' relaxations, the points of both curves, and the searches for lower electronic states (144 atoms): 328 s on one H100.", "DD-r²SCAN relaxation of the perfect supercell, and band edges in the primitive cell, in our DFT code (144 atoms): 17 s on one H200.", "HISS in our DFT code: both charges' relaxations, the points of both curves, and the searches for lower electronic states (144 atoms): 300 s on one H100.", "HISS relaxation of the perfect supercell, and band edges in the primitive cell, in our DFT code (144 atoms): 49 s on one H200.", "r²SCAN in our DFT code: both charges' relaxations, the points of both curves, and the searches for lower electronic states (144 atoms): 1,379 s on 32 vCPUs (AMD EPYC 9755).", "r²SCAN relaxation of the perfect supercell, and band edges in the primitive cell, in our DFT code (144 atoms): 20 s on 32 vCPUs (AMD EPYC)."]}